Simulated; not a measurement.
{"formula": "Be2Sn2As3P", "space_group": "C2", "property": "point defect", "of": {"defect": "Al on Be's site"}, "method": {"name": "r²SCAN supercell at one k-point, searched from several starting structures in PBEsol, corrected for its size, and set against HSE06's band edges", "program": "VASP 6.6.1, with our DFT code for the band edges and the permittivity, and pydefect 0.10.1 for the correction"}, "notes": ["Charges from +1 to −1 were calculated, in a supercell of 48 atoms whose images lie 10.4 Å apart. There, at one mean-value k-point, away from Γ, VASP relaxed ten defect structures with PBEsol, and then, with r²SCAN, the best at each charge that the defect held. A relaxation stops, often at its first step in the second functional, once it is predicted to gain under 4 meV more in the first or 8 meV in the second, and that gain is counted. One that runs out of steps may have up to 50 meV left. The size correction (after Kumagai and Oba) uses a static permittivity of 12.8 to 13.1 by axis.", "Only the nearest neighbours are listed, so longer bonds may be left out."], "caution": "Some of these results are doubtful; see the notes after them.", "structure": {"cell": {"a": 12.473, "b": 5.562, "c": 5.561, "beta": 116.28}, "sites": [["Be", "4c", 0.1214, 0, 0.3804], ["Sn", "4c", 0.1241, 0.4876, 0.87], ["As", "2a", 0, 0.7955, 0], ["As", "4c", 0.2499, 0.7439, 0.6952], ["P", "2b", 0, 0.1954, 0.5]], "relaxed_in": "r²SCAN", "starting_structure": "a calculated one from the Open Quantum Materials Database"}, "values": {"host_band_gap_eV": 1.36, "stable_charges": [1, 0], "transition_levels": [{"charges": "+1/0", "above_valence_band_eV": 1.34, "below_conduction_band_eV": 0.03, "kind": "shallow donor"}], "formation_energy_with_fermi_level_at_valence_band_top_eV": {"+1": -0.19, "0": 1.15}, "formation_energy_with_fermi_level_in_mid_gap_eV": 0.49, "growth_for_these_energies": {"favours_the_defect": "most", "chemical_potentials_from_elements_at_0_K_eV": {"Al": -1.24, "Be": -0.7}, "in_equilibrium_with": ["elemental Sn", "solid BeP₂ from the Materials Project", "solid BeSnAs₂ from the Materials Project", "solid AlP from the Materials Project", "solid SnAs (structure by analogy)"]}}, "ground_state": {"method": "r²SCAN", "program": "our DFT code", "energy_above_hull_meV_per_atom": 3, "magnetic_order": "none"}, "notes_on_the_results": {"notes": ["Aligned by the mean electrostatic potential, HSE06's valence-band top lies 0.21 eV below r²SCAN's, and its conduction-band bottom 0.16 eV above r²SCAN's, whose gap is 0.99 eV with the supercell's settings. These values leave out spin–orbit coupling, which narrows the ground state's gap by 0.09 eV. Unless it is said below, a deep level stays put while those edges move, so its depth changes by that edge's shift.", "The level (+1/0) is shallow: no deeper state of its electron was found by a search that began in PBEsol, and a hydrogen-like model with a calculated band mass of 0.32 free-electron masses binds it by roughly 0.026 eV.", "At a charge of +1, it has 1 P at 2.35 Å and 3 As at 2.42 Å, where Be had 1 P at 2.19 Å and 3 As at 2.28 Å.", "These energies put the crystal 3 meV per atom above its competing phases of other formulas, which is within the functional's error, so it is taken as level with them, which narrows the chemical potentials' range or fixes them.", "At a charge of −1 the extra electrons spread widely from each of the search's usual starting structures that settled in PBEsol, whose conduction band lies too low. So four distorted starting structures were relaxed again at a k-point where that band lies 0.35 eV higher. None gave a settled structure with those electrons localised in the gap. A DX centre isn't ruled out.", "With the Fermi level less than 0.19 eV above the valence-band top its energy is below zero, so it would form until it had pushed the Fermi level back.", "The remaining notes are on the crystal's structure and ground state.", "At its size, the gap in r²SCAN is typically 20 to 40% too narrow, by our tests, and can be under half the real one."], "on_the_method": {"known_error": "Twenty donors' levels were 0.15 eV from measured ones on average, but the seven deeper than 0.1 eV were 0.4 off and the worst 1.4; formation energies were 0.5 eV off for Schottky and Frenkel pairs, nearly all in halides, and a like calculation of neutral oxygen vacancies was 0.8 eV off."}}, "run_times": {"this_property": ["Our DFT code, r²SCAN single point (8 atoms, 48 k-points): 5 s on 4 vCPUs (AMD EPYC 9R45).", "Our DFT code, HSE06 single point with band energies (8 atoms, 5×5×5 k-mesh, bands at 3 k-points): 2.9 min on 16 vCPUs (AMD EPYC).", "Our DFT code, r²SCAN single point with band energies (8 atoms, 135 k-points, bands at 4 k-points): 10 s on 4 vCPUs (Intel Xeon 6975P-C).", "Our DFT code, r²SCAN DFPT Γ-point phonons, permittivity and Born charges with their ground state (8 atoms, 128 k-points, 432-point k-mesh for the density and further k-points of its own for the field's response): 55 s on 16 vCPUs (AMD EPYC).", "pydefect, finite-size charge corrections, 9 runs: 2 to 3 s each on 4 vCPUs (AMD EPYC), summing to 20 s.", "Its runs, timed or not, include those on the perfect crystal, and any on an element, but not those behind its hull of competing phases."]}}